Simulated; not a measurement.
{"series": "Guests making the same hops into vacancies of amorphous Hf₄₁Si₁₁N₄₈, in which only the guest changes", "guest": "W", "host": "amorphous Hf₄₁Si₁₁N₄₈", "what": "One W atom on a site of Hf, hopping into a vacancy of that site's element beside it. A real glass needn't diffuse by vacancies, which can close up, above all when it's warm.", "method": "Plane-wave PAW DFT in our DFT code, in neutral cells at the host's own lattice, with a Gaussian smearing of 0.1 eV and no vibrational terms. r²SCAN relaxed the atoms to about 0.025 eV/Å, and ran climbing-image elastic bands to 0.06, at the one k-point (¼, ¼, ¼) and without the program's default test that a top has only one unstable direction. Its energies are single points with a search for lower electronic states, on a shifted 2×2×2 mesh, with a smooth cutoff centred on 510 eV, and are extrapolated to no smearing. PBEsol and RPBE have the same structures, scaled to the host's volume in that functional, with no relaxation or search of their own, so a very low barrier can come out negative. They start from r²SCAN's state, or for a foreign guest from V to Ni afresh, with a moment on it.", "search": "The learned potential PET-MAD-S 1.6 tried 24 random vacancies, each with up to three of its nearest like atoms. 21 stayed open at both ends of a hop with a barrier, and each took its easiest such hop. r²SCAN ran 12 of them for the host's own atom, and these are among those that it confirmed. So they aren't a fair sample of all its sites, and probably favour that atom over a guest. A guest starts from that atom's band. The potential also relaxed three bowed paths for it, and r²SCAN ran the lowest that went another way, if that was about as low. Other neighbours' hops, and the vacancy's way back round the guest, weren't tried.", "definitions": "The substitution energy is that of exchanging a host atom for the guest, with both elements as reservoirs. It and the binding count from any lower state to which the host relaxed once its atom was put back (host_settled_by_eV). A vacancy's formation energy is against its own element too. The binding is positive where the guest makes the vacancy cheaper to form. The barrier is the path's top over its start. The activation over the host's own atom is the guest's barrier, less that atom's on the same hop and less the binding. An element's reference is its crystal, relaxed in each functional: body-centred cubic W; hexagonal close-packed Hf. A rate is (kT/h) exp(−barrier/kT), with that prefactor assumed, for a guest that is already at the start. It ignores the hop back, and so is no rate of diffusion. Neighbours lie within 0.45 Å of the sum of the two covalent radii. Charges and volumes are Bader's, and are null where the program warned of unstable basins at or beside the guest, and for Be, whose charges proved erratic. Moments are Hirshfeld's, and in a host that is otherwise no magnet a small one on the cell alone may be an artefact. atoms_near lists those within 3.6 Å of the guest, by their x, y and z from it in Å. band is at the one k-point, and gives each image's distance of the guest from its start in Å, and its energy in eV. Of the other bands, an unfinished one was usually stopped as too high, so its top is no saddle, and one to no well ends under 0.05 eV below its top. band's_warnings are the program's own codes. estimated_change_at_a_relaxed_volume_eV comes from the pressures and the bulk modulus, and isn't included in any value.", "lab_check": "This sort of host hasn't been checked. In metallic glasses, changes between guests in the main method's mean activation over the host's own atom missed those in measured activation energies of diffusion by 105% of their size.", "known_errors": "Sites differ, and one guest's barriers in one host scatter by a median 60% of their mean. A missed path leaves a barrier too high. Twice as many bowed paths from another seed moved 48 barriers by a mean of 0.000 eV (0.0% of their mean size). Going from the one k-point to the mesh moved 1309 barriers of voids and vacancies by a mean of 0.05 eV (5% of their mean size), and a 3×3×3 mesh then moved 16 voids' barriers by a mean of 0.02 eV (1% of their mean size). VASP's r²SCAN, on the same structures, differed from 23 barriers by a mean of 0.005 eV (0.5% of their mean size). The test of a top's order left 13 voids' barriers unchanged, 12 of them in metallic glasses. Three more, in trial cells of nitrides, gave no comparison, as the repeat found a lower start. No larger cell was tried.", "the_host": {"cells": "3 periodic cells with no surface, chosen from four or five for a low energy and no strong Bragg peak, though so small a cell can be partly ordered or demixed. Learned potentials quenched them from the melt (NEP89, under 1 GPa, at about 600 K/ps; PET-MAD-S 1.6 at about 300 K/ps), with springs to keep hot anions from pairing. The learned PET-MAD-S 1.6 annealed each briefly and kept whichever of 430 or more local disturbances, swaps of unlike atoms among them, lowered it, and r²SCAN relaxed it to about zero stress. Such a glass can still settle further, and a deposited film can be more porous, less pure or crystalline.", "atoms_in_a_cell": {"Hf": 46, "N": 54, "Si": 12}, "in_r²SCAN_without_spin": {"density_g_cm3": 9.89, "one_cell's_rough_bulk_modulus_GPa": 170, "states_at_the_Fermi_level_per_eV_and_atom": 0.15, "mean_Bader_charges_e": {"Hf": 2.19, "N": -1.85, "Si": -0.09}}}, "over_the_hops": {"on_Hf_sites": {"substitution_energy_eV": {"count": 4, "mean": {"r²SCAN": 3.38, "PBEsol": 3.08, "RPBE": 3.07}, "r²SCAN's_range": [2.65, 3.91], "r²SCAN's_standard_error": 0.26, "methods'_agreement_beyond_0.05_eV": {"on_each_member's_sign": {"agree": 4, "disagree": 0}, "on_each_pair's_order": {"agree": 6, "disagree": 0}}}, "binding_to_the_vacancy_eV": {"count": 4, "mean": {"r²SCAN": -0.38, "PBEsol": -0.25, "RPBE": -0.28}, "r²SCAN's_range": [-0.72, 0.28], "r²SCAN's_standard_error": 0.23, "methods'_agreement_beyond_0.05_eV": {"on_each_member's_sign": {"agree": 4, "disagree": 0}, "on_each_pair's_order": {"agree": 3, "disagree": 1, "too_close_to_tell": 2}}}, "barrier_eV": {"count": 4, "mean": {"r²SCAN": 1.58, "PBEsol": 1.71, "RPBE": 1.53}, "r²SCAN's_range": [0.77, 2.48], "r²SCAN's_standard_error": 0.35, "methods'_agreement_beyond_0.05_eV": {"on_each_member's_sign": {"agree": 4, "disagree": 0}, "on_each_pair's_order": {"agree": 5, "disagree": 0, "too_close_to_tell": 1}}}, "activation_over_the_host's_own_atom_eV": {"count": 4, "mean": {"r²SCAN": 0.16, "PBEsol": 0.19, "RPBE": 0.16}, "r²SCAN's_range": [-0.64, 0.98], "r²SCAN's_standard_error": 0.39, "methods'_agreement_beyond_0.05_eV": {"on_each_member's_sign": {"agree": 4, "disagree": 0}, "on_each_pair's_order": {"agree": 5, "disagree": 1}}}}}, "hops": [{"hop": 1, "cell": 1, "between_sites_of": "Hf", "doubts": ["Some of these results are doubtful; see the notes after them."], "barrier_eV": {"r²SCAN": 1.51, "PBEsol": 1.74, "RPBE": 1.53}, "end_over_start_eV": {"r²SCAN": -0.21, "PBEsol": -0.45, "RPBE": -0.13}, "substitution_energy_eV": {"r²SCAN": 3.56, "PBEsol": 3.26, "RPBE": 3.24}, "binding_to_the_vacancy_eV": {"r²SCAN": -0.67, "PBEsol": -0.47, "RPBE": -0.58}, "activation_over_the_host's_own_atom_eV": {"r²SCAN": 0.98, "PBEsol": 1.01, "RPBE": 0.97}, "barrier_of_the_host's_own_atom_eV": {"r²SCAN": 1.19, "PBEsol": 1.19, "RPBE": 1.15}, "vacancy's_formation_energy_with_no_guest_eV": {"r²SCAN": 2.81, "PBEsol": 3.36, "RPBE": 2.31}, "log10_of_the_hop's_rate_per_s": {"100 °C": {"r²SCAN": -7.5, "PBEsol": -10.5, "RPBE": -7.8, "spread": 3.0}, "400 °C": {"r²SCAN": 1.8, "PBEsol": 0.2, "RPBE": 1.7, "spread": 1.6}}, "in_r²SCAN": {"with_no_vacancy": {"distance_from_the_site_Å": 0.1, "neighbours": {"Hf": {"count": 8, "shortest_Å": 2.94, "mean_Å": 3.29}, "N": {"count": 5, "shortest_Å": 2.13, "mean_Å": 2.29}, "Si": {"count": 2, "shortest_Å": 2.49, "mean_Å": 2.62}}, "charge_e": 1.29, "volume_Å³": 14.4, "moment_μB": 0.0}, "at_the_start": {"neighbours": {"Hf": {"count": 8, "shortest_Å": 3.2, "mean_Å": 3.46}, "N": {"count": 5, "shortest_Å": 2.26, "mean_Å": 2.28}, "Si": {"count": 3, "shortest_Å": 2.42, "mean_Å": 2.68}}, "charge_e": 1.34, "volume_Å³": 14.9, "moment_μB": 0.0, "atoms_near": "N -0.12 0.74 -2.13; N -0.90 1.34 1.59; N 1.05 -0.86 1.82; N 1.04 2.04 -0.15; N 1.46 -1.52 -0.97; Si -2.10 -1.20 -0.22; Si -0.35 2.25 -1.29; Si 0.90 -2.86 0.01; Hf 0.09 0.42 3.17; Hf -0.98 -2.57 1.87; Hf -2.63 0.07 2.12; Hf -2.53 2.27 0.29; Hf 0.48 3.07 1.59; Hf 3.01 0.31 1.84; Hf -1.56 -0.51 -3.15"}, "at_the_top": {"neighbours": {"Hf": {"count": 6, "shortest_Å": 3.25, "mean_Å": 3.45}, "N": {"count": 5, "shortest_Å": 1.91, "mean_Å": 2.18}, "Si": {"count": 2, "shortest_Å": 2.76, "mean_Å": 2.95}}, "charge_e": 1.98, "volume_Å³": 14.7, "moment_μB": 1.4, "cell's_moment_μB": 1.9, "moment's_size_in_each_method_μB": {"r²SCAN": 1.4, "PBEsol": 0.1, "RPBE": 1.3}, "atoms_near": "N 0.40 -1.83 -0.37; N -1.22 0.71 -1.35; N -0.11 1.99 0.57; N 2.08 -0.01 0.61; Si -1.57 2.22 -0.50; N -0.03 -0.94 2.61; Si -0.33 -3.02 0.75; Hf 1.79 0.20 2.70; Si -3.01 -1.17 0.50; Hf 2.55 -2.08 0.35; Hf -0.44 -2.65 -2.13; Hf -0.27 1.11 -3.29; N 1.27 2.35 -2.29; Hf 1.19 3.29 -0.52"}, "moving_most_across_the_top": "the guest", "at_the_end": {"neighbours": {"Hf": {"count": 8, "shortest_Å": 2.99, "mean_Å": 3.36}, "N": {"count": 6, "shortest_Å": 1.96, "mean_Å": 2.15}, "Si": {"count": 1, "shortest_Å": 2.99, "mean_Å": 2.99}}, "charge_e": 2.0, "volume_Å³": 12.8, "moment_μB": 0.0}, "jump_Å": 2.86, "neighbours_left_behind": 10, "other_atoms_that_moved_over_1_Å": [], "band": [[0.0, 0.0], [0.5, 0.43], [1.1, 1.0], [1.4, 1.65], [2.1, 1.16], [2.6, 0.06], [2.8, -0.22], [2.9, -0.16]], "band's_warnings": ["neb_end_point"], "moved_with_spin": false, "rise_in_the_cell's_pressure_from_start_to_top_GPa": 1.17, "estimated_change_at_a_relaxed_volume_eV": {"barrier": 0.04}}, "notes_on_the_results": {"doubts": ["The single points' electronic states put r²SCAN's barrier about 0.1 eV lower than those in which the atoms were moved."]}}, {"hop": 2, "cell": 1, "between_sites_of": "Hf", "barrier_eV": {"r²SCAN": 1.56, "PBEsol": 1.6, "RPBE": 1.48}, "end_over_start_eV": {"r²SCAN": -0.62, "PBEsol": -0.62, "RPBE": -0.61}, "substitution_energy_eV": {"r²SCAN": 2.65, "PBEsol": 2.53, "RPBE": 2.43}, "binding_to_the_vacancy_eV": {"r²SCAN": -0.41, "PBEsol": -0.43, "RPBE": -0.41}, "activation_over_the_host's_own_atom_eV": {"r²SCAN": 0.63, "PBEsol": 0.67, "RPBE": 0.52}, "barrier_of_the_host's_own_atom_eV": {"r²SCAN": 1.35, "PBEsol": 1.35, "RPBE": 1.36}, "vacancy's_formation_energy_with_no_guest_eV": {"r²SCAN": 2.23, "PBEsol": 2.63, "RPBE": 1.91}, "log10_of_the_hop's_rate_per_s": {"100 °C": {"r²SCAN": -8.2, "PBEsol": -8.7, "RPBE": -7.1, "spread": 1.6}, "400 °C": {"r²SCAN": 1.5, "PBEsol": 1.2, "RPBE": 2.1, "spread": 0.9}}, "in_r²SCAN": {"with_no_vacancy": {"distance_from_the_site_Å": 0.1, "neighbours": {"Hf": {"count": 9, "shortest_Å": 3.04, "mean_Å": 3.17}, "N": {"count": 4, "shortest_Å": 2.16, "mean_Å": 2.27}, "Si": {"count": 2, "shortest_Å": 2.61, "mean_Å": 2.61}}, "charge_e": 0.72, "volume_Å³": 17.7, "moment_μB": 0.0}, "at_the_start": {"neighbours": {"Hf": {"count": 8, "shortest_Å": 3.03, "mean_Å": 3.15}, "N": {"count": 4, "shortest_Å": 2.15, "mean_Å": 2.29}, "Si": {"count": 2, "shortest_Å": 2.6, "mean_Å": 2.61}}, "charge_e": 0.82, "volume_Å³": 18.2, "moment_μB": 0.0, "atoms_near": "N -1.40 0.92 -1.35; N 1.11 1.86 -0.77; N -2.03 -1.14 0.37; N 2.21 -0.20 0.82; Si 1.03 -1.58 -1.79; Si -0.94 1.64 1.81; Hf -0.11 0.45 -2.99; Hf 2.03 1.91 1.30; Hf -0.87 2.91 -0.67; Hf 2.18 -2.25 0.48; Hf -2.42 -1.32 -1.60; Hf -3.04 0.93 0.38; Hf 2.78 0.56 -1.53; Hf -1.78 -1.00 2.51"}, "at_the_top": {"neighbours": {"Hf": {"count": 5, "shortest_Å": 2.98, "mean_Å": 3.27}, "N": {"count": 2, "shortest_Å": 1.95, "mean_Å": 1.96}, "Si": {"count": 2, "shortest_Å": 2.47, "mean_Å": 2.64}}, "charge_e": 1.08, "volume_Å³": 18.0, "moment_μB": 0.0, "atoms_near": "N 1.93 0.28 -0.17; N -0.45 -0.72 1.77; Si -1.15 2.17 0.35; Si 0.35 -0.79 -2.67; N -2.69 -0.56 -0.76; Hf 1.71 2.45 -0.05; Hf -2.55 -0.64 1.43; Hf 2.05 -1.94 -1.12; N 1.62 -2.60 0.90; Si 1.06 1.80 2.89; N 0.84 2.70 -2.20"}, "moving_most_across_the_top": "the guest", "at_the_end": {"neighbours": {"Hf": {"count": 7, "shortest_Å": 2.95, "mean_Å": 3.22}, "N": {"count": 4, "shortest_Å": 2.01, "mean_Å": 2.16}, "Si": {"count": 1, "shortest_Å": 2.43, "mean_Å": 2.43}}, "charge_e": 1.14, "volume_Å³": 17.2, "moment_μB": 0.0}, "jump_Å": 3.36, "neighbours_left_behind": 11, "other_atoms_that_moved_over_1_Å": [], "band": [[0.0, 0.0], [0.2, 0.26], [0.4, 1.28], [0.8, 0.61], [1.0, 0.88], [1.5, 1.57], [2.2, 1.05], [2.7, -0.18], [2.7, -0.55], [3.0, -0.31], [3.4, -0.56]], "band's_warnings": ["neb_end_point"], "moved_with_spin": false, "rise_in_the_cell's_pressure_from_start_to_top_GPa": 0.4, "estimated_change_at_a_relaxed_volume_eV": {"barrier": 0.01}}}, {"hop": 3, "cell": 2, "between_sites_of": "Hf", "doubts": ["Some of these results are doubtful; see the notes after them."], "barrier_eV": {"r²SCAN": 2.48, "PBEsol": 2.72, "RPBE": 2.38}, "end_over_start_eV": {"r²SCAN": 0.94, "PBEsol": 0.76, "RPBE": 1.17}, "substitution_energy_eV": {"r²SCAN": 3.39, "PBEsol": 2.98, "RPBE": 3.07}, "binding_to_the_vacancy_eV": {"r²SCAN": 0.28, "PBEsol": 0.3, "RPBE": 0.37}, "activation_over_the_host's_own_atom_eV": {"r²SCAN": -0.64, "PBEsol": -0.3, "RPBE": -0.53}, "barrier_of_the_host's_own_atom_eV": {"r²SCAN": 2.84, "PBEsol": 2.73, "RPBE": 2.54}, "log10_of_the_hop's_rate_per_s": {"100 °C": {"r²SCAN": -20.6, "PBEsol": -23.9, "RPBE": -19.2, "spread": 4.7}, "400 °C": {"r²SCAN": -5.4, "PBEsol": -7.2, "RPBE": -4.7, "spread": 2.5}}, "in_r²SCAN": {"with_no_vacancy": {"distance_from_the_site_Å": 0.2, "neighbours": {"Hf": {"count": 8, "shortest_Å": 3.07, "mean_Å": 3.41}, "N": {"count": 4, "shortest_Å": 1.98, "mean_Å": 2.17}, "Si": {"count": 2, "shortest_Å": 2.57, "mean_Å": 2.65}}, "charge_e": 1.37, "volume_Å³": 15.8, "moment_μB": 0.4, "cell's_moment_μB": 0.7, "moment's_size_in_each_method_μB": {"r²SCAN": 0.4, "PBEsol": 0.0, "RPBE": 0.0}}, "at_the_start": {"neighbours": {"Hf": {"count": 6, "shortest_Å": 3.18, "mean_Å": 3.44}, "N": {"count": 3, "shortest_Å": 1.86, "mean_Å": 1.91}, "Si": {"count": 2, "shortest_Å": 2.57, "mean_Å": 2.62}}, "charge_e": 1.84, "volume_Å³": 14.3, "moment_μB": 0.0}, "at_the_top": {"neighbours": {"Hf": {"count": 5, "shortest_Å": 2.96, "mean_Å": 3.37}, "N": {"count": 2, "shortest_Å": 1.84, "mean_Å": 1.9}, "Si": {"count": 2, "shortest_Å": 2.54, "mean_Å": 2.54}}, "charge_e": 1.26, "volume_Å³": 19.5, "moment_μB": 0.8, "cell's_moment_μB": 0.2, "moment's_size_in_each_method_μB": {"r²SCAN": 0.8, "PBEsol": 0.6, "RPBE": 0.8}, "atoms_near": "N -1.68 -0.75 0.14; N 0.76 0.35 -1.77; Si 2.00 0.90 1.28; Si 0.70 -1.23 2.12; Hf -1.90 -0.56 2.19; Hf 1.96 1.94 -1.25; N 0.43 3.14 -0.63; Hf 0.25 1.48 3.06; N 0.98 -3.36 0.19"}, "moving_most_across_the_top": "the guest", "at_the_end": {"neighbours": {"Hf": {"count": 7, "shortest_Å": 3.12, "mean_Å": 3.35}, "N": {"count": 5, "shortest_Å": 1.87, "mean_Å": 2.1}, "Si": {"count": 1, "shortest_Å": 2.99, "mean_Å": 2.99}}, "charge_e": 2.0, "volume_Å³": 13.8, "moment_μB": 0.0}, "jump_Å": 2.99, "neighbours_left_behind": 7, "other_atoms_that_moved_over_1_Å": [], "band": [[0.0, 0.0], [0.1, 0.36], [0.5, 1.82], [1.1], [1.6, 2.4], [1.9, 2.28], [2.3, 1.5], [2.7, 1.09], [3.0, 1.01]], "moved_with_spin": false, "rise_in_the_cell's_pressure_from_start_to_top_GPa": 0.99, "estimated_change_at_a_relaxed_volume_eV": {"barrier": -0.06}}, "notes_on_the_results": {"doubts": ["The single points' electronic states put r²SCAN's barrier about 0.2 eV lower than those in which the atoms were moved."]}}, {"hop": 4, "cell": 3, "between_sites_of": "Hf", "barrier_eV": {"r²SCAN": 0.77, "PBEsol": 0.8, "RPBE": 0.72}, "end_over_start_eV": {"r²SCAN": 0.1, "PBEsol": 0.26, "RPBE": -0.01}, "substitution_energy_eV": {"r²SCAN": 3.91, "PBEsol": 3.56, "RPBE": 3.54}, "binding_to_the_vacancy_eV": {"r²SCAN": -0.72, "PBEsol": -0.4, "RPBE": -0.52}, "activation_over_the_host's_own_atom_eV": {"r²SCAN": -0.35, "PBEsol": -0.62, "RPBE": -0.31}, "barrier_of_the_host's_own_atom_eV": {"r²SCAN": 1.84, "PBEsol": 1.82, "RPBE": 1.55}, "vacancy's_formation_energy_with_no_guest_eV": {"r²SCAN": 2.15, "PBEsol": 2.54, "RPBE": 1.77}, "log10_of_the_hop's_rate_per_s": {"100 °C": {"r²SCAN": 2.5, "PBEsol": 2.1, "RPBE": 3.2, "spread": 1.1}, "400 °C": {"r²SCAN": 7.4, "PBEsol": 7.2, "RPBE": 7.8, "spread": 0.6}}, "in_r²SCAN": {"with_no_vacancy": {"distance_from_the_site_Å": 0.1, "neighbours": {"Hf": {"count": 10, "shortest_Å": 3.03, "mean_Å": 3.21}, "N": {"count": 6, "shortest_Å": 1.98, "mean_Å": 2.21}}, "charge_e": 1.54, "volume_Å³": 14.8, "moment_μB": 0.0, "cell's_moment_μB": 0.5}, "at_the_start": {"neighbours": {"Hf": {"count": 7, "shortest_Å": 2.97, "mean_Å": 3.31}, "N": {"count": 6, "shortest_Å": 1.86, "mean_Å": 2.12}}, "charge_e": 2.43, "volume_Å³": 11.1, "moment_μB": 0.0, "atoms_near": "N 0.37 0.79 -1.64; N 0.57 -1.76 -0.73; N 1.71 -0.15 1.06; N -2.04 0.30 -0.42; N -0.20 1.49 1.53; N -0.69 -1.58 1.98; Hf 0.54 -0.13 2.92; Hf 2.00 -0.73 -2.13; Hf -2.15 2.02 0.98; Hf 2.04 -2.30 0.82; Hf -1.84 0.80 -2.71; N -2.00 -2.72 -0.52"}, "at_the_top": {"neighbours": {"Hf": {"count": 6, "shortest_Å": 2.94, "mean_Å": 3.24}, "N": {"count": 4, "shortest_Å": 1.95, "mean_Å": 2.04}, "Si": {"count": 1, "shortest_Å": 2.51, "mean_Å": 2.51}}, "charge_e": 1.77, "volume_Å³": 14.3, "moment_μB": 0.3, "cell's_moment_μB": 0.2, "moment's_size_in_each_method_μB": {"r²SCAN": 0.3, "PBEsol": 0.0, "RPBE": 0.1}, "atoms_near": "N 1.42 -0.98 0.91; N 0.08 -0.15 -1.95; N -0.59 0.61 1.78; N -2.20 -0.46 -0.46; Si 0.69 2.41 -0.10; Hf -2.49 1.17 1.02; Hf 0.23 -1.05 2.85; N 0.49 -2.93 -0.95; Hf 1.66 -1.60 -2.16; Hf 1.22 1.56 -2.54; Hf -2.06 -0.12 -2.66; N -0.99 -2.63 2.19"}, "moving_most_across_the_top": "the guest", "at_the_end": {"neighbours": {"Hf": {"count": 7, "shortest_Å": 3.08, "mean_Å": 3.32}, "N": {"count": 4, "shortest_Å": 1.9, "mean_Å": 1.96}, "Si": {"count": 1, "shortest_Å": 2.66, "mean_Å": 2.66}}, "charge_e": 2.12, "volume_Å³": 12.7, "moment_μB": 0.0}, "jump_Å": 2.18, "neighbours_left_behind": 7, "other_atoms_that_moved_over_1_Å": ["N 1.0"], "band": [[0.0, 0.0], [0.4, 0.26], [0.3, 0.13], [0.5, 0.25], [0.9, 0.79], [1.5, 0.18], [1.8, 0.36], [2.2, 0.07]], "moved_with_spin": false, "rise_in_the_cell's_pressure_from_start_to_top_GPa": 0.06, "estimated_change_at_a_relaxed_volume_eV": {"barrier": 0.0}}}], "run_times": ["r²SCAN relaxations and elastic bands in our DFT code, for a hop into a vacancy, 3 runs (111 atoms): 30 to 61 s each on one H200.", "searches for lower electronic states, and single points in r²SCAN, PBEsol and RPBE, in our DFT code, 4 runs (111 atoms): 88 to 155 s each on one H200.", "a search for paths on the learned potential PET-MAD-S 1.6, 4 runs (111 atoms): 472 to 628 s each on 4 vCPUs (AMD EPYC).", "r²SCAN relaxations and elastic bands in our DFT code, for a hop into a vacancy, 5 runs (111 atoms): 45 to 86 s each on one H100.", "searches for lower electronic states, and single points in r²SCAN, PBEsol and RPBE, in our DFT code, 11 runs (111 to 112 atoms): 40 to 158 s each on one H100.", "r²SCAN relaxations in our DFT code, of a guest on the host's site, 4 runs (112 atoms): 150 to 511 s each on 8 vCPUs (AMD EPYC, Intel Xeon).", "r²SCAN relaxation of an element's crystal in our DFT code, 2 runs (1 to 2 atoms): 9 to 15 s each on 8 vCPUs (AMD EPYC).", "PBEsol relaxation of an element's crystal in our DFT code, 2 runs (1 to 2 atoms): 7 to 10 s each on 8 vCPUs (AMD EPYC).", "RPBE relaxation of an element's crystal in our DFT code, 2 runs (1 to 2 atoms): 8 to 11 s each on 8 vCPUs (AMD EPYC)."]}